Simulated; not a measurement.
{"formula": "Ti2MoC3", "space_group": "Pnma", "property": "optical response and colour of a metal", "method": {"name": "r²SCAN", "program": "dft", "known_error": "In our tests on 21 metals, its reflectance near 633 nm missed the measured one by 4 percentage points in the median, but by 19 to 28 in copper, TiN and AuAl₂, and in an earlier test by 38 in VN."}, "notes": ["The spectrum is that of independent particles, without local fields or spin–orbit coupling. The free electrons' damping isn't calculated, but taken as 0.1 eV. The transitions between bands are smeared by 0.1 eV, and their lifetimes, which would smooth peaks and dips, are left out.", "A reflectance is a flat surface's at normal incidence, and the colour is that of its mirror reflection in daylight. They and ε are means over polarisations. The film is free-standing and has that mean ε, and the sunlight is AM1.5G. The sphere is far smaller than the wavelength, and a value for a range is a mean over photon energy. The dip is the lowest clear local minimum from 390 to 750 nm, and its place is only rough.", "The lowest plasmon is taken as the first energy at which ε₁ rises through zero with an ε₂ under 2, or under 5 if that zero is sharp. The strongest peak of energy loss can lie far higher. Over 8 eV ε₁ often grazes zero, so the plasmon can be many eV wide, and another zero could have counted. Its energy hasn't been tested against measurement."], "values": {"unscreened_plasma_energy_of_free_electrons_eV": 4.01, "least_unscreened_plasma_energy_over_polarisations_eV": 2.56, "polarisation_of_plasmon_and_onset": "along b", "lowest_plasmon_eV": 12.54, "interband_onset_eV": null, "reflectance_percent": {"450 nm": 46, "550 nm": 41, "633 nm": 41, "650 nm": 41}, "permittivity_at_633_nm": {"ε1": 5.0, "ε2": 13}, "dip_in_reflectance": {"wavelength_nm": 570, "reflectance_percent": 40}, "interband_ε2": {"0.5 eV": 88, "0.75 eV": 48, "1 eV": 32, "1.25 eV": 19, "1.5 eV": 15, "2 eV": 12, "3 eV": 20, "5 eV": 11}, "colour_CIELAB": {"L*": 71, "a*": 1, "b*": -5, "C*": 6}, "sunlight_absorbed_by_an_opaque_piece_percent": 45, "daylight_through_a_10_nm_film_percent": 32, "width_of_hyperbolic_range_eV": 0.0, "absorption_of_a_small_sphere_in_water_um2_per_um3": {"400 to 700 nm": 11, "700 to 1350 nm": 7.6}, "mean_interband_ε2_from_800_to_2500_nm": 36}, "structure": {"cell": {"a": 6.128, "b": 4.327, "c": 9.186}, "sites": [["Ti", "4c", 0.1211, 0.25, 0.249], ["Ti", "4c", 0.1261, 0.25, 0.5808], ["Mo", "4c", 0.1311, 0.25, 0.9067], ["C", "4c", 0.3733, 0.25, 0.4156], ["C", "4c", 0.3756, 0.25, 0.0835], ["C", "4c", 0.3762, 0.25, 0.7495]], "relaxed_in": "r²SCAN", "starting_structure": "a calculated one from the Alexandria database"}, "ground_state": {"method": "r²SCAN", "program": "dft", "energy_above_hull_meV_per_atom": 78, "magnetic_order": "none"}, "notes_on_the_results": {"notes": ["The free electrons' plasma energy is 4.01 eV (3.7 along a, 5.3 along b and 2.6 along c). The plasmon is given for light polarised along b, where the crystal conducts best. That polarisation's ε₁ first rises through zero at 1.65 eV, but with an ε₂ of 13 that is too damped to count as a plasmon. The lowest zero that is sharp, or has little loss, is the plasmon at 12.54 eV.", "Up to 8 eV, the mean ε₂ of the transitions between bands has a local peak of 20 at 3.1 eV. For light polarised along b, the ε₂ of the transitions between bands is already over 1 at 0.3 eV, the lowest energy that is looked at, so no onset is given. A clear window, in which it stays under 1 just above the plasmon, is looked for only where the plasmon lies under 5 eV.", "At 633 nm, depending on the polarisation, it reflects 39% along a, 40% along b and 44% along c, a contrast of 4 points by the unrounded values.", "Between 0.5 and 5 eV, a small sphere of it in water absorbs with its most prominent peak at 1.76 eV, where its cross-section for each volume is 13 μm² per μm³ and ε is 2.3 + 12i for the polarisation that absorbs most. By 5 eV that cross-section has risen further, to 45. The sphere's plasmon needs ε₁ near −3.5 and a small ε₂.", "From 4.20 eV to 4.44 eV, ε₁ is negative for one polarisation and positive for another, and that is the widest of several such stretches. But to count as hyperbolic it has to be larger in size than ε₂ in both, and no such range is 0.05 eV wide. Within that stretch it comes nearest at 4.32 eV, where ε is −0.91 + 14i along a, 0.14 + 13i along b and −0.64 + 13i along c.", "The remaining notes are on the crystal's structure and ground state.", "The crystal lies 78 meV per atom above another structure of this formula, one from our own calculations in space group P6_3/mmc."]}, "run_times": {"this_property": ["r²SCAN single point with independent-particle optics (24 atoms, 240 k-points, 142 empty bands): 33 min on 16 vCPUs (AMD EPYC)."]}}